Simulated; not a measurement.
{"formula": "Sc3Pt2In3", "space_group": "P-62m", "property": "optical response and colour of a metal", "method": {"name": "r²SCAN", "program": "dft", "known_error": "In our tests on 21 metals, its reflectance near 633 nm missed the measured one by 4 percentage points in the median, but by 19 to 28 in copper, TiN and AuAl₂, and in an earlier test by 38 in VN."}, "notes": ["The spectrum is that of independent particles, without local fields or spin–orbit coupling. The free electrons' damping isn't calculated, but taken as 0.1 eV. The transitions between bands are smeared by 0.1 eV, and their lifetimes, which would smooth peaks and dips, are left out.", "A reflectance is a flat surface's at normal incidence, and the colour is that of its mirror reflection in daylight. They and ε are means over polarisations. The film is free-standing and has that mean ε, and the sunlight is AM1.5G. The sphere is far smaller than the wavelength, and a value for a range is a mean over photon energy.", "The lowest plasmon is taken as the first energy at which ε₁ rises through zero with an ε₂ under 2, or under 5 if that zero is sharp. The strongest peak of energy loss can lie far higher. Over 8 eV ε₁ often grazes zero, so the plasmon can be many eV wide, and another zero could have counted. Its energy hasn't been tested against measurement."], "values": {"unscreened_plasma_energy_of_free_electrons_eV": 4.22, "least_unscreened_plasma_energy_over_polarisations_eV": 3.16, "polarisation_of_plasmon_and_onset": "along c", "lowest_plasmon_eV": 12.45, "interband_onset_eV": null, "reflectance_percent": {"450 nm": 47, "550 nm": 56, "633 nm": 62, "650 nm": 63}, "permittivity_at_633_nm": {"ε1": -6.0, "ε2": 19}, "interband_ε2": {"0.5 eV": 47, "0.75 eV": 32, "1 eV": 38, "1.25 eV": 44, "1.5 eV": 29, "2 eV": 19, "3 eV": 13, "5 eV": 8.7}, "plasmonic_quality_−ε1/ε2_at_633_nm": 0.31, "colour_CIELAB": {"L*": 80, "a*": 0, "b*": 8, "C*": 8}, "sunlight_absorbed_by_an_opaque_piece_percent": 38, "daylight_through_a_10_nm_film_percent": 25, "width_of_hyperbolic_range_eV": 0.0, "absorption_of_a_small_sphere_in_water_um2_per_um3": {"400 to 700 nm": 18, "700 to 1350 nm": 3.8}, "mean_interband_ε2_from_800_to_2500_nm": 37}, "structure": {"cell": {"a": 7.465, "c": 3.355}, "sites": [["Sc", "3f", 0.4218, 0, 0], ["Pt", "2d", "1/3", "2/3", 0.5], ["In", "3g", 0.7664, 0, 0.5]], "relaxed_in": "r²SCAN", "starting_structure": "a calculated one from the Open Quantum Materials Database"}, "ground_state": {"method": "r²SCAN", "program": "dft", "energy_above_hull_meV_per_atom": 0, "magnetic_order": "none"}, "notes_on_the_results": {"notes": ["The free electrons' plasma energy is 4.22 eV (3.2 across c and 5.8 along c). The plasmon is given for light polarised along c, where the crystal conducts best. That polarisation's ε₁ first rises through zero at 2.71 eV, but with an ε₂ of 9.2 that is too damped to count as a plasmon. The lowest zero that is sharp, or has little loss, is the plasmon at 12.45 eV.", "Up to 8 eV, the mean ε₂ of the transitions between bands has a local peak of 49 at 1.2 eV. For light polarised along c, the ε₂ of the transitions between bands is already over 1 at 0.3 eV, the lowest energy that is looked at, so no onset is given. A clear window, in which it stays under 1 just above the plasmon, is looked for only where the plasmon lies under 5 eV.", "At 633 nm, depending on the polarisation, it reflects 59% across c and 66% along c, a contrast of 6 points by the unrounded values.", "The absorption of a small sphere of it in water has no strong, clear peak between 0.5 and 5 eV, but rises to 62 μm² per μm³ by 5 eV. The sphere's plasmon needs ε₁ near −3.5 and a small ε₂.", "From 2.72 eV to 3.37 eV, ε₁ is negative for one polarisation and positive for another, and that is the widest of several such stretches. But to count as hyperbolic it has to be larger in size than ε₂ in both, and no such range is 0.05 eV wide. Within that stretch it comes nearest at 3.11 eV, where ε is −1.5 + 14i across c and 1.4 + 12i along c."]}, "run_times": {"this_property": ["r²SCAN single point with independent-particle optics (8 atoms, 468 k-points, 72 empty bands, k·p interpolation between the k-points): 22 min on 4 vCPUs (AMD EPYC)."]}}